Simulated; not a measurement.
{"title": "A matched pair for the selective deposition of Mo: MoO₂Cl₂, with pyridine as the inhibitor, on TaN(100) and on HfO₂", "precursor": "MoO₂Cl₂ [dichlorodioxomolybdenum]", "inhibitor": "pyridine", "co-reactant": "H₂ [hydrogen]", "series": ["Selective deposition: MoO₂Cl₂ [dichlorodioxomolybdenum], after pyridine, on two surfaces. The first is each member in turn, and the second is amorphous HfO₂ with 6.7 OH per nm²", "Selective deposition: MoO₂Cl₂ [dichlorodioxomolybdenum], after each inhibitor, on two surfaces. The first is bare cubic TaN(100), distorted, and the second is amorphous HfO₂ with 6.7 OH per nm²"], "method": "Plane-wave PAW DFT, on periodic slabs. Learned potentials quenched any glass and proposed the poses and paths, and r²SCAN+rVV10 refined the lowest, so it gives the structures, bond lengths and charges. The other functionals' energies are single points on those structures, with hybrids only where the slab has a gap. A lower pose or path may exist, and only a few sorts of first reaction were searched. On a layer those were up to three sorts at what is left of the surface, and one attack on the inhibitor.", "known_errors": "Such calculations failed our test of whether they predict a measured selectivity. A kinetic rule, which we fixed beforehand, turned their energies into a call of growth on one surface, on the other, or with no selectivity. It was right for 22 of 50 published cases (44%), where always saying “no selectivity” is right for 25. Of the 25 selective cases it got 6 and had 3 backwards, and it called 9 of the other 25 selective. Where all the functionals agreed it was right for 19 of 38. On 24 further cases it got 11, as does that same guess. This tests the slabs, the energies and that rule together, and says nothing of any one energy's accuracy. The simpler comparisons of rates that are given here weren't tested themselves, and neither they nor the methods' agreement should be read as a forecast of whether or where a film grows. Each surface is one small, ideal patch, which is taken to stay as it is. A rate is that of the most reactive site that was found, however scarce, so a face with few such sites can seem as reactive as one with many. Steps, grain boundaries, dirt, later reactions, the precursor's decomposition in the gas and the growth of nuclei are left out, so a ratio of first steps' rates isn't a film's selectivity. This method's transition states missed our check against measurements: r²SCAN+rVV10 put 18 of 19, mostly of small molecules on silicon and metals, lower against the gas than experiments do, and was off by 0.38 eV on average (76% of their mean size, or 3.7 decades in a rate at 250 °C), and rev-vdW-DF2 by 0.30 eV (59%). A second check judged r²SCAN+rVV10's mean errors by pass marks that we fixed beforehand. Its measurements are mostly of small molecules, and its desorptions mostly of weakly bound ones, near 200 K. The 55 free-energy barriers to desorption from metals were 22% off, mostly too high, which passes, but is no better than guessing one value for all (rev-vdW-DF2 was 30% off, mostly too low, and misses). Without Au and Ag r²SCAN+rVV10's error is 32%, which would miss. The 31 on bare oxides and graphite were 18% off, which passes (rev-vdW-DF2 was 29% off, and misses). The 20 prefactors of desorption were 1.5 decades off, mostly too high, which only just passes, but is no better than guessing one value for all. The 16 free-energy barriers to a first reaction on metals were 26% off, mostly too low, which misses (rev-vdW-DF2 was 26% off, mostly too low, and misses). The 14 free-energy barriers to a layer's decomposition on metals were 51% off, mostly too high, which misses, and is no better than guessing one value for all (rev-vdW-DF2 was 50% off, and misses). The worst was four times too high, in a perfect layer that left its fragments no free site, and 3 more layers gave no value. The 10 chances that a precursor reacts at a collision were 4.2 decades off, too high in 8, which misses, and is no better than guessing one value for all (rev-vdW-DF2 was 4.0 decades off, too high in 8, and misses). About half of those references are our estimates from the dose that saturates a face, whereas the calculation is for its best site. The 12 chances that H₂ or CH₄ reacts at a collision with a metal were 1.6 decades off, too high in 12, which passes (rev-vdW-DF2 was 1.0 decades off, too high in 10, and passes). The 43 full layers' densities were 27% off, which misses. On metals the outcome was right for 42 of 43 molecules that react on heating, and 18 of 27 that leave whole, which misses. Another 5 of its slowest cases hadn't ended. No rate was checked for a precursor of Mo, Ru or Hf, on a native oxide, or for any precursor on a layer. The TaN(100) slab isn't in its lowest form. The values here count from the slab as it was prepared, unless they say otherwise. We didn't test whether a state has taken a lower form. Our TaN(100) has only three planes, which may be too few. ", "definitions": "Energies are electronic ones, in eV, with no zero-point term. A binding energy, a top and a reaction energy count from the surface and the molecule apart, and are negative where they lie lower. A reaction's top is its highest saddle, or what stands in for one, and its products may lie higher still. Its barrier is that top above the whole molecule's bound state, as it's given. No barrier was searched between that state and the gas or a path's start, so the desorption barrier is taken as the binding's size. A reaction's values are those of the site where its path was followed, and its product may lie lower at another. A table of the fastest reaction's rates takes each method's own fastest at each temperature. But on a layer each reaction's way in from the gas was followed too, and gives the top where it's the harder step. A layer's loss counts from the intact layer, with any co-reactant apart. It's that of one of the better-held molecules, so a weaker one may go sooner, and the last ones later. A method that has no value for it is given r²SCAN+rVV10's in the fates. Those and the uptakes are a freshly dosed layer's, before any co-reactant. A star marks what is bound to the surface, and ·H a molecule or ligand that has taken up a hydrogen.", "rates": {"about": "Rates are by transition-state theory, from each named method's energies on r²SCAN+rVV10's structures, with a value for each temperature. The spread is the range of the methods' logarithms. rev-vdW-DF2 and optB88-vdW are close kin, so their agreement shows little. Gases are ideal, with their translation, rigid rotation, symmetry number and spin. Calculated vibrations are r²SCAN+rVV10's harmonic ones, of the whole molecule and of the surface's light atoms that it engages. A small imaginary one counts as real, and any under 50 cm⁻¹ is raised to that. Vibrations from the clean face are r²SCAN+rVV10's harmonic ones for the same sort of state without the inhibitor, so they leave out any entropy that crowding takes. Estimated vibrations come from a rule of ours, which turns a gas's rigid motions into soft vibrations and is fitted to calculated ones, so their prefactors are only typical ones. On 919 calculated states, most of them outside that fit, it misses the free energy's thermal part by 12% on average (about 13-fold in a rate at 280 °C), and by far more with bulky ligands, so it's shifted to match a like calculated state where there is one. Every site is taken to cover 0.2 nm², to match the calculated one, to ignore its neighbours and to trap each molecule that strikes it while it's empty. Desorption follows from that by detailed balance. “At once” marks a constant over kT/h, about 10¹³ s⁻¹, where this theory fails and no spread is given. A reaction's rate is how fast an unreacted site is converted for good, if that were its only reaction. A product can fall back until its by-product leaves, or until a further step uses it up, which is assumed to take a second. Only the time that a site spends unreacted is counted, so a rate can exceed that step's. A layer's group that leaves as a molecule counts as lost only once it's in the gas. An H atom that splits off an arriving molecule on a metal is assumed not to return. The rate includes the wait for a molecule, so it can't exceed the collisions, and methods that all reach that limit may still differ on the barrier. Tunnelling, other conformers and a weakly bound molecule's free gliding are left out, so the spread isn't the whole error. These are single steps on an ideal face, and not rates of growth.", "celsius": [250, 400, 550], "pressures_Pa": {"precursor": 10, "inhibitor": 100, "co-reactant": 100}}, "surfaces": {"TaN(100)": {"is": "bare cubic TaN(100), distorted", "note": "Real cubic TaN has vacancies. This perfect, thin slab distorts, which lifts one top N in four and lowers the energy by about 0.17 eV for each top Ta. That pattern is this cell's, not a measured one, and an adsorbate can change it.", "work_function_eV": {"r²SCAN+rVV10": 3.34}}, "HfO₂": {"is": "amorphous HfO₂ with 6.7 OH per nm²", "note": "This is one patch of 1.2 nm² of one glass, whose sites differ from each other and from other patches'.", "slab's_band_edges_from_the_vacuum_eV": {"r²SCAN+rVV10": {"highest_filled": -5.69, "lowest_empty": -1.4}, "HSE06-D3(BJ)": {"highest_filled": -6.39, "lowest_empty": -1.07}}}}, "precursor_on_the_clean_surfaces": {"HfO₂": {"doubts": ["Some of these results are doubtful; see the notes after them."], "whole_molecule": {"held_by": "2 bonds between its Mo and the face's O, 1 bond between its O and the face's Hf, 1 hydrogen bond between its Cl and the face's H and 1 hydrogen bond between its O and the face's H", "shortest_distances_Å": {"its Mo to the face's O": 2.07, "its O to the face's Hf": 2.21, "its Cl to the face's H": 2.14}, "its_most_stretched_bond": "Mo–Cl, by 9%", "bader_charge_of_the_bound_molecule_e": -0.22, "binding_energy_eV": {"r²SCAN+rVV10": -1.92, "rev-vdW-DF2": -1.5, "optB88-vdW": -1.7, "HSE06-D3(BJ)": -1.88, "ωB97M-V": -1.86, "spread": "0.42 eV (22%)"}, "vibrations": "calculated", "desorption": {"log10_prefactor_per_second_at_400_C": 18.1, "log10_rate_constant_per_second": {"r²SCAN+rVV10": [0.8, 4.7, 7.1], "rev-vdW-DF2": [4.8, 7.8, 9.7], "optB88-vdW": [3.0, 6.4, 8.5], "HSE06-D3(BJ)": [1.3, 5.0, 7.4], "ωB97M-V": [1.4, 5.1, 7.5], "spread": [4.0, 3.1, 2.6]}}}, "fastest_reaction_by_r²SCAN+rVV10_at_400_C": {"equation": "O–H* + MoO₂Cl₂ → O–MoO₂Cl* + HCl", "doubts": ["Some of these results are doubtful; see the notes after them."], "sort": "exchange of its Cl with the face's O–H", "lengths_at_its_top_Å": {"O–H, parting": 1.37, "H–Cl, forming": 1.44, "Mo–O, forming": 1.89}, "reaction_energy_with_the_by_product_in_the_gas_eV": {"r²SCAN+rVV10": -1.02, "rev-vdW-DF2": -0.77, "optB88-vdW": -0.89, "HSE06-D3(BJ)": -1.1, "ωB97M-V": -1.01, "spread": "0.33 eV (32%)"}, "the_same_with_the_product_settled_to_a_lower_form_which_the_rates_do_not_use_eV": {"r²SCAN+rVV10": -1.22, "rev-vdW-DF2": -0.93, "optB88-vdW": -1.05, "HSE06-D3(BJ)": -1.31, "ωB97M-V": -1.21, "spread": "0.38 eV (31%)"}, "desorption_barrier_of_the_by_product_eV": {"r²SCAN+rVV10": 0.36, "rev-vdW-DF2": 0.33, "optB88-vdW": 0.36, "HSE06-D3(BJ)": 0.38, "ωB97M-V": 0.28, "spread": "0.10 eV (28%)"}, "vibrations": "calculated", "log10_prefactor_per_second_at_400_C": 12.4, "notes_on_the_results": {"doubts": ["An approximate top stands in for its transition state, so its rate is rough.", "Its top is a saddle that a separate search of ours found, and wasn't converged again here."]}}, "other_reactions": [{"equation": "MoO₂Cl₂ → MoO₂Cl* + Cl*", "doubts": ["Some of these results are doubtful; see the notes after them."], "notes_on_the_results": {"doubts": ["At 400 °C its product mostly falls back.", "One of its bonds parts where no saddle was located, so its saddle is that of another stage.", "Its saddle is very loose, or another motion's."]}}, {"equation": "O–H* + MoO₂Cl₂ → O–MoOCl₂(OH)*", "doubts": ["Some of these results are doubtful; see the notes after them."], "notes_on_the_results": {"doubts": ["At 400 °C its product mostly falls back.", "Its reaction energy is that of a lower form of the product, to which no way was calculated."]}}], "notes_on_the_results": {"doubts": ["D3's coefficients for Mo switch near these structures, by a step of about 0.09 eV for each such atom, so HSE06-D3(BJ)'s values are less sure."]}}}, "inhibitor_on_the_clean_surfaces": {"TaN(100)": {"cell": "1.54 nm², 96 atoms before the gas, 3×3 k-points and 510 eV", "doubts": ["Some of these results are doubtful; see the notes after them."], "whole_molecule": {"held_by": "1 bond between its N and the face's Ta and 4 bonds between its C and the face's Ta", "shortest_distances_Å": {"its N to the face's Ta": 2.18, "its C to the face's Ta": 2.28}, "its_most_stretched_bond": "C–C, by 8%", "bader_charge_of_the_bound_molecule_e": -1.06, "binding_energy_eV": {"r²SCAN+rVV10": -2.55, "rev-vdW-DF2": -2.22, "optB88-vdW": -2.27, "spread": "0.33 eV (13%)"}, "vibrations": "calculated", "desorption": {"log10_prefactor_per_second_at_400_C": 18.2, "log10_rate_constant_per_second": {"r²SCAN+rVV10": [-5.7, -0.3, 3.0], "rev-vdW-DF2": [-2.5, 2.1, 5.0], "optB88-vdW": [-2.9, 1.8, 4.8], "spread": [3.2, 2.4, 2.0]}}}, "fastest_reaction_by_r²SCAN+rVV10_at_400_C": {"equation": "pyridine → C₅H₄N* + H*, by C–H scission, on the face's metal atoms", "doubts": ["Some of these results are doubtful; see the notes after them."], "sort": "scission of one of its C–H bonds on the face's metal atoms", "lengths_at_its_top_Å": {"C–H, parting": 1.47}, "bader_charge_of_the_gas's_atoms_at_its_end_e": -1.09, "reaction_energy_eV": {"r²SCAN+rVV10": -2.55, "rev-vdW-DF2": -2.33, "optB88-vdW": -2.42, "spread": "0.22 eV (9%)"}, "vibrations": "calculated", "log10_prefactor_per_second_at_400_C": 14.2, "notes_on_the_results": {"doubts": ["By r²SCAN+rVV10 at 400 °C its H could return within a second, so its rate holds only if that H is carried off.", "Its reaction energy is that of a lower form of the product, to which no way was calculated."]}}, "other_reactions": [{"equation": "pyridine → C₅H₄N* + H*, by C–H scission, with the H going to the face's N", "doubts": ["Some of these results are doubtful; see the notes after them."], "r²SCAN+rVV10": {"reaction_energy_eV": -1.43}, "notes_on_the_results": {"doubts": ["At 400 °C its product mostly falls back.", "Its reaction energy is that of a lower form of the product, to which no way was calculated."]}}], "notes_on_the_results": {"doubts": ["The single point of the bound molecule has a force of 0.19 eV/Å, where the run that made its structure had 0.02. That run had no spin, and the single point has moments."]}}, "HfO₂": {"whole_molecule": {"held_by": "1 bond between its N and the face's Hf", "shortest_distances_Å": {"its N to the face's Hf": 2.52}, "bader_charge_of_the_bound_molecule_e": 0.04, "binding_energy_eV": {"r²SCAN+rVV10": -1.37, "rev-vdW-DF2": -1.19, "optB88-vdW": -1.4, "HSE06-D3(BJ)": -1.48, "ωB97M-V": -1.47, "spread": "0.29 eV (21%)"}, "vibrations": "calculated", "desorption": {"log10_prefactor_per_second_at_400_C": 16.8, "log10_rate_constant_per_second": {"r²SCAN+rVV10": [5.1, 7.7, 9.3], "rev-vdW-DF2": [6.8, 9.0, 10.4], "optB88-vdW": [4.7, 7.5, 9.1], "HSE06-D3(BJ)": [4.0, 6.9, 8.6], "ωB97M-V": [4.1, 7.0, 8.7], "spread": [2.8, 2.1, 1.8]}}}, "reactions": "None was found, of the sorts that are searched."}}, "inhibitor_layers": {"TaN(100)": {"form": "a layer of C₅H₄N from pyridine, held by C–Ta and N–Ta bonds (pyridine → C₅H₄N* + ½ H₂)", "doubts": ["Some of these results are doubtful; see the notes after them."], "molecules_in_the_cell": 8, "molecules_per_nm2": 5.2, "height_Å": 4.9, "bonds_to_the_face": {"C–Ta": {"for_each_molecule": 1.0, "mean_Å": 2.23}, "N–Ta": {"for_each_molecule": 1.0, "mean_Å": 2.22}}, "share_of_the_face_hidden_from_above": 0.97, "widest_opening_from_above_Å": 0.8, "widest_opening_with_one_missing_Å": 2.0, "energy_of_adding_the_first_eV": {"r²SCAN+rVV10": -2.0, "rev-vdW-DF2": -1.81, "optB88-vdW": -1.91, "spread": "0.19 eV (9%)"}, "notes_on_the_results": {"doubts": ["The program warned of the clean slab (uncompensated moments).", "The program warned of the cell with 1 molecule (density in vacuum).", "The program warned of the cell with 2 molecules (density in vacuum).", "The single point of the cell with 3 molecules lies 0.07 eV below its relaxation's last energy, so the two are in unlike electronic states.", "The program warned of the cell with 3 molecules (density in vacuum).", "The program warned of the cell with 4 molecules (density in vacuum).", "The program warned of the cell with 5 molecules (changed order, density in vacuum).", "The single point of the cell with 6 molecules lies 0.06 eV below its relaxation's last energy, so the two are in unlike electronic states.", "The program warned of the cell with 6 molecules (density in vacuum).", "The program warned of the cell with 7 molecules (density in vacuum).", "The program warned of the cell with 8 molecules (density in vacuum).", "The program warned of the cell with 9 molecules (density in vacuum).", "The metal is weakly magnetic at some coverages and not at others, which may be the functional's or the k-mesh's doing."]}}, "HfO₂": {"form": "a layer of whole pyridine molecules (pyridine → pyridine*)", "doubts": ["Some of these results are doubtful; see the notes after them."], "molecules_in_the_cell": 2, "molecules_per_nm2": 1.7, "height_Å": 3.2, "bonds_to_the_face": {"N–Hf": {"for_each_molecule": 1.0, "mean_Å": 2.47}}, "share_of_the_face_hidden_from_above": 0.38, "widest_opening_from_above_Å": 7.4, "widest_opening_with_one_missing_Å": 9.1, "face's_protons_left_in_the_cell": {"O–H": 8}, "energy_of_adding_the_first_eV": {"r²SCAN+rVV10": -1.37, "rev-vdW-DF2": -1.19, "optB88-vdW": -1.4, "HSE06-D3(BJ)": -1.48, "ωB97M-V": -1.47, "spread": "0.29 eV (21%)"}, "notes_on_the_results": {"doubts": ["By r²SCAN+rVV10 this form wouldn't be taken up in 100 s at 100 Pa and then stay for a second, between 100 and 300 °C, so the layer may not form.", "The layer that we call full hides 38% of the face, not counting the face's own groups, and has an opening 7.4 Å wide. One more molecule can be added, and only our criterion on its energy stops the layer there."]}}}, "precursor_on_a_full_layer": {"TaN(100)": {"cell": "1.54 nm², with 176 atoms in the slab and its layer, 3×3 k-points and a cutoff of 540 eV", "doubts": ["Some of these results are doubtful; see the notes after them."], "whole_molecule": {"held_by": "the charge that it has traded with the surface, with no bond or hydrogen bond, going by distances", "shortest_distances_Å": {"its Mo to an inhibitor's H": 2.94}, "height_of_its_Mo_above_the_undisturbed_layer's_highest_heavy_atom_Å": 3.1, "bader_charge_of_the_bound_molecule_e": -0.71, "binding_energy_eV": {"r²SCAN+rVV10": -1.23, "rev-vdW-DF2": -1.03, "optB88-vdW": -1.21, "spread": "0.20 eV (16%)"}, "vibrations": "estimated", "desorption": {"log10_prefactor_per_second_at_400_C": 16.4, "log10_rate_constant_per_second": {"r²SCAN+rVV10": [6.0, 8.3, 9.8], "rev-vdW-DF2": [7.9, 9.8, 11.0], "optB88-vdW": [6.1, 8.4, 9.9], "spread": [1.9, 1.5, 1.2]}}}, "fastest_reaction_by_r²SCAN+rVV10_at_400_C": {"equation": "MoO₂Cl₂ → MoOCl₂* + O*", "doubts": ["Some of these results are doubtful; see the notes after them."], "sort": "scission of its Mo–O bond", "lengths_at_its_top_Å": {"Mo–O, parting": 2.79}, "reaction_energy_eV": {"r²SCAN+rVV10": -1.19, "rev-vdW-DF2": -0.53, "optB88-vdW": -0.89, "spread": "0.66 eV (55%)"}, "vibrations": "estimated", "log10_prefactor_per_second_at_400_C": 9.9, "notes_on_the_results": {"doubts": ["The search met a form of the layer that lies 0.17 eV below the one that it was given, and its energies count from that.", "Other bonds changed too, or an inhibitor was pushed up, and the energies include that."]}}, "other_reactions": [{"equation": "MoO₂Cl₂ → MoO₂Cl* + Cl*", "r²SCAN+rVV10": {"reaction_energy_eV": 0.2}, "notes_on_the_results": {"doubts": ["At 400 °C its product mostly falls back.", "The search met a form of the layer that lies 0.17 eV below the one that it was given, and its energies count from that."]}}], "notes_on_the_results": {"doubts": ["The bound precursor is partly or wholly an ion, with no bond to the face or the layer. Such ions repel, so this binding holds only for about one to a cell, and doesn't show that they would fill the sites. No hybrid checked that transfer of charge, which semilocal functionals tend to overstate.", "The search met a form of the layer that lies 0.17 eV below the one that it was given, and its energies count from that."]}}, "HfO₂": "It wasn't calculated, since this layer isn't shown to stay at any of these temperatures, by any of the methods."}, "precursor_on_a_layer_with_one_molecule_missing": {"TaN(100)": {"cell": "1.54 nm², with 166 atoms in the slab and its layer, 3×3 k-points and a cutoff of 540 eV", "not_searched": ["No further reaction was searched, since in the learned potential the precursor reacts freely with the face itself."], "whole_molecule": {"held_by": "bonding of its O to the face's Ta, bonding of its Mo to an inhibitor's C and bonding of its Cl to the face's Ta", "shortest_distances_Å": {"its Cl to the face's Ta": 2.5, "its Mo to an inhibitor's C": 2.17, "its O to the face's Ta": 1.83}, "height_of_its_Mo_above_the_undisturbed_layer's_highest_heavy_atom_Å": -0.7, "bader_charge_of_the_bound_molecule_e": -1.07, "binding_energy_eV": {"r²SCAN+rVV10": -3.65, "rev-vdW-DF2": -3.04, "optB88-vdW": -3.31, "spread": "0.61 eV (17%)"}, "vibrations": "estimated", "desorption": {"log10_prefactor_per_second_at_400_C": 19.8, "log10_rate_constant_per_second": {"r²SCAN+rVV10": [-14.7, -7.0, -2.1], "rev-vdW-DF2": [-8.8, -2.4, 1.6], "optB88-vdW": [-11.4, -4.4, 0.0], "spread": [5.9, 4.6, 3.7]}}}}, "HfO₂": "It wasn't calculated, since this layer isn't shown to stay at any of these temperatures, by any of the methods."}, "comparison": {"about": "These are calculated steps on ideal slabs, and no forecast of whether or where a film grows, even where the methods agree. A rule that we built on such steps called 22 of 50 published cases of selective deposition rightly (44%), where always saying “no selectivity” gets 25. What follows comes from the same states as the rates above. The precursor's uptake is how often an empty site gains it for at least a second. Where the bound molecule stays that long, every collision is assumed to count, less any that a calculated saddle before that state turns back. Otherwise it's the collisions times the chance of its likeliest reaction that leaves its central atom there. It has a range where a product can fall back or carry that atom off, or where the whole molecule, if it ignored its neighbours, would fill most sites but leaves within a second, as the further step that uses that state up takes a second or no time. Where r²SCAN+rVV10 has a by-product leave within that second, its calculated exit is the further step, and gives no range. By our own criterion the inhibitor stays where a lone molecule takes the layer's form within 100 s at 100 Pa, and then can't return to the gas within a second. A form that loses an H to a metal, or an acidic one to a bare metallic nitride's N or a metal's adsorbed O (whose hop to the metal is assumed), stays instead unless it's over 0.2 eV uphill in free energy, with that H adsorbed or gone as H₂ at 0.1 Pa, and always where we lack the H's energy. The layer is then taken to be complete, unless heat removes one of its molecules, or takes one over the top of a scission on a metal (other than a β hydrogen's), within a second, which may only thin it, and the precursor then has no rate. Nor has it where a form that wouldn't last crosses such a top, or loses one of two fragments other than H, sooner than it returns to the gas. Otherwise, where no form stays the surface is taken to be clean, though a few molecules may still break there, and where only another form does, whose layer wasn't calculated, the precursor has no rate. A layer is full by our own cut-off on what a further molecule gains, and a missing molecule's site is as it was before the inhibitor came. Further bonds, cross-links and reactions of a molecule's leftover ligands are left out, and only a few sorts of loss were searched. A form that has given off a by-product is assumed not to return, though on a hydroxylated oxide it might, by taking a neighbouring OH's proton.", "the_inhibitor's_fate": {"TaN(100)": {"note": "These leave out its decomposition, which has no calculated rate.", "r²SCAN+rVV10": ["stays unless it decomposes", "stays unless it decomposes", "stays unless it decomposes"], "rev-vdW-DF2": ["stays unless it decomposes", "stays unless it decomposes", "stays unless it decomposes"], "optB88-vdW": ["stays unless it decomposes", "stays unless it decomposes", "stays unless it decomposes"]}, "HfO₂": {"r²SCAN+rVV10": ["doesn't stay", "doesn't stay", "doesn't stay"], "rev-vdW-DF2": ["doesn't stay", "doesn't stay", "doesn't stay"], "optB88-vdW": ["doesn't stay", "doesn't stay", "doesn't stay"], "HSE06-D3(BJ)": ["doesn't stay", "doesn't stay", "doesn't stay"], "ωB97M-V": ["doesn't stay", "doesn't stay", "doesn't stay"]}}, "log10_of_the_precursor's_uptake_on_TaN(100)_over_that_on_HfO₂": {"without the inhibitor": {"r²SCAN+rVV10": [0.0, 0.0, 0.0], "rev-vdW-DF2": [0.0, 0.0, 0.1], "optB88-vdW": [0.0, 0.0, 0.0], "spread": [0.0, 0.0, 0.1]}}, "at_400_C": {"the inhibitor": "By r²SCAN+rVV10, on TaN(100) the inhibitor stays unless it decomposes, and on HfO₂ it doesn't stay. On TaN(100) no rate is given for the layer's loss by heat or H₂.", "without the inhibitor": "By r²SCAN+rVV10, on TaN(100) the precursor binds by 6.8 eV and stays, and is assumed to be taken up at every collision, which is an upper limit, as any barrier on its way in is left out. On HfO₂ the precursor is taken up by reacting (O–H* + MoO₂Cl₂ → O–MoO₂Cl* + HCl), at very roughly 10^4 s⁻¹. On HfO₂ the top is approximate, so the rate is rough. Its calculated uptake is within tenfold on the two by all 3 methods. It's over 1 s⁻¹ on both by all 3 methods."}}}